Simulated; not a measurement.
{"formula": "Ba3Mg7Zn2", "space_group": "R-3m", "property": "electric field gradients and quadrupole couplings", "method": {"name": "r²SCAN", "program": "dft", "known_error": "In our tests on 74 crystals, 83 quadrupole couplings of various elements lay typically 10% from the measured ones, and within 25% four times in five, though small ones can be far off."}, "notes": ["The gradients are for atoms at rest. Vzz is the tensor's principal value of largest size. A coupling is the size of eQVzz/h, for the isotope's tabulated quadrupole moment Q (Stone, IAEA, INDC(NDS)-0833, 2021). A site's number counts its element's sites in the structure's order."], "caution": "Some of these results are doubtful; see the notes after them.", "values": {"sites": {"Ba1": {"Vzz_1e21_V_per_m2": 9.59, "asymmetry": 0.0, "isotope": "137Ba", "quadrupole_coupling_size_MHz": 54.7, "highest_NQR_line_MHz": 27.4}, "Ba2": {"Vzz_1e21_V_per_m2": 1.0, "asymmetry": 0.0, "isotope": "137Ba", "quadrupole_coupling_size_MHz": 5.69, "highest_NQR_line_MHz": 2.84}, "Mg1": {"Vzz_1e21_V_per_m2": 0.44, "asymmetry": 0.0, "isotope": "25Mg", "quadrupole_coupling_size_MHz": 2.1, "highest_NQR_line_MHz": 0.63}, "Mg2": {"Vzz_1e21_V_per_m2": -0.39, "asymmetry": 0.38, "isotope": "25Mg", "quadrupole_coupling_size_MHz": 1.85, "highest_NQR_line_MHz": 0.542}, "Zn": {"Vzz_1e21_V_per_m2": -1.57, "asymmetry": 0.0, "Vzz_axis": "along c", "isotope": "67Zn", "quadrupole_coupling_size_MHz": 4.62, "highest_NQR_line_MHz": 1.39}}}, "structure": {"cell": {"a": 6.612, "c": 28.167}, "sites": [["Ba", "3a", 0, 0, 0], ["Ba", "6c", 0, 0, 0.1481], ["Mg", "3b", 0, 0, 0.5], ["Mg", "18h", 0.1626, 0.8374, 0.4056], ["Zn", "6c", 0, 0, 0.3315]], "relaxed_in": "r²SCAN", "starting_structure": "a calculated one from the Alexandria database"}, "ground_state": {"method": "r²SCAN", "program": "dft", "energy_above_hull_meV_per_atom": 25, "magnetic_order": "none"}, "notes_on_the_results": {"notes": ["At Zn, a coarser mesh of k-points changes the gradient by 7%.", "At Ba1, Ba2, Mg1 and Mg2, a coarser mesh of k-points may change the gradient by up to a quarter, or by 0.04 × 10²¹ V/m² where it is small."]}, "run_times": {"this_property": ["r²SCAN single point with electric field gradients (12 atoms, 675 k-points): 10 s on 16 vCPUs (AMD EPYC).", "r²SCAN single point with electric field gradients (12 atoms, 256 k-points): 22 s on 4 vCPUs (Intel Xeon).", "Together these used 4.1 vCPU-minutes."]}}